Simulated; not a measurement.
{"formula": "Ba(OH)2", "space_group": "P2_1/c", "property": "band gap under pressure", "method": {"name": "r²SCAN, from cells of slightly less and more volume with the shape and atoms relaxed, at 0 K", "program": "dft", "known_error": "In our tests of r²SCAN on nine mostly stiff crystals without moments, the gap's dE/d ln V was on average 1.0 eV from the measured one and its dE/dP 7 meV per GPa, though a soft crystal's error per GPa can be many times that."}, "notes": ["The remaining notes are on the crystal's structure and ground state.", "The gap in r²SCAN is typically 20 to 30% too narrow, by our tests."], "structure": {"cell": {"a": 6.774, "b": 7.875, "c": 11.023, "beta": 122.29}, "sites": [["Ba", "4e", 0.0362, 0.0508, 0.3186], ["Ba", "4e", 0.3551, 0.643, 0.6041], ["O", "4e", 0.1131, 0.1567, 0.105], ["O", "4e", 0.2654, 0.1378, 0.9148], ["O", "4e", 0.2963, 0.5078, 0.1199], ["O", "4e", 0.3101, 0.7017, 0.8394], ["H", "4e", 0.1825, 0.231, 0.6213], ["H", "4e", 0.1979, 0.1485, 0.9741], ["H", "4e", 0.4275, 0.0364, 0.6169], ["H", "4e", 0.457, 0.7408, 0.403]], "relaxed_in": "r²SCAN", "starting_structure": "a measured one, of the deuterated compound, from the Crystallography Open Database"}, "values": {"gap_slope_with_pressure_meV_per_GPa": 106, "gap_slope_with_log_volume_eV": -4.99, "least_direct_gap_slope_with_log_volume_eV": -4.99, "hydrostatic_bulk_modulus_GPa": 47.2}, "ground_state": {"method": "r²SCAN", "program": "dft", "energy_above_hull_meV_per_atom": 0, "band_gap_eV": 5.31, "magnetic_order": "none"}, "notes_on_the_results": {"notes": ["With 2% less and more volume (steps of 0.02 in ln V), and the shape and atoms relaxed, the pressure changes by +1.00 and −0.89 GPa, which is a bulk modulus of 47.2 GPa. Each 1% of volume changes a by 0.33%, b by 0.35% and c by 0.24%, and the angles too.", "The r²SCAN gap changes by +100 meV when squeezed and by −100 meV when stretched, so dE/d ln V is −4.99 eV and dE/dP is 105.8 meV per GPa.", "The gap stays direct, so the least direct gap has nearly the same slope."]}, "run_times": {"this_property": ["r²SCAN relaxation in a fixed cell, 9 runs (40 atoms, 80 k-points): from 21 s (2 steps) to 31 s (5 steps) on 16 vCPUs (AMD EPYC), summing to 3.8 min.", "r²SCAN single point with band energies, 3 runs (40 atoms, 24 k-points): from 13 s (bands at 28 k-points) to 16 s (bands at 47 k-points) on 16 vCPUs (AMD EPYC), summing to 42 s.", "Together these used 72 vCPU-minutes."]}}